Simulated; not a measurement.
{"formula": "C3H3N7O3", "space_group": "P-1", "property": "electric field gradients and quadrupole couplings", "method": {"name": "r²SCAN+rVV10", "program": "dft", "known_error": "In our tests on 74 crystals, 83 quadrupole couplings of various elements lay typically 10% from the measured ones, and within 25% four times in five, though small ones can be far off."}, "notes": ["The gradients are for atoms at rest. Vzz is the tensor's principal value of largest size. A coupling is the size of eQVzz/h, for the isotope's tabulated quadrupole moment Q (Stone, IAEA, INDC(NDS)-0833, 2021). A site's number counts its element's sites in the structure's order.", "Our tests had no ²H, and no ¹⁴N in a molecule. Where water or a CH₃, NH₃ or NH₄ group turns, a measured coupling is an average, and can be far smaller.", "The remaining notes are on the crystal's structure and ground state.", "In a crystal of molecules, the gap in r²SCAN+rVV10 was typically 35 to 45% narrower than by G₀W₀ in our tests."], "caution": "Some of these results are doubtful; see the notes after them.", "values": {"sites": {"C1": {"Vzz_1e21_V_per_m2": -0.84, "asymmetry": 0.49}, "C2": {"Vzz_1e21_V_per_m2": -1.39, "asymmetry": 0.43}, "C3": {"Vzz_1e21_V_per_m2": 4.88, "asymmetry": 0.34}, "H1": {"Vzz_1e21_V_per_m2": 2.63, "asymmetry": 0.08, "isotope": "2H", "quadrupole_coupling_size_MHz": 0.182, "highest_NQR_line_MHz": 0.14}, "H2": {"Vzz_1e21_V_per_m2": 2.73, "asymmetry": 0.18, "isotope": "2H", "quadrupole_coupling_size_MHz": 0.189, "highest_NQR_line_MHz": 0.15}, "H3": {"Vzz_1e21_V_per_m2": 2.61, "asymmetry": 0.07, "isotope": "2H", "quadrupole_coupling_size_MHz": 0.181, "highest_NQR_line_MHz": 0.139}, "O1": {"Vzz_1e21_V_per_m2": -20.1, "asymmetry": 0.9, "isotope": "17O", "quadrupole_coupling_size_MHz": 12.4, "highest_NQR_line_MHz": 3.34}, "O2": {"Vzz_1e21_V_per_m2": -20.4, "asymmetry": 0.9, "isotope": "17O", "quadrupole_coupling_size_MHz": 12.6, "highest_NQR_line_MHz": 3.4}, "O3": {"Vzz_1e21_V_per_m2": 21.6, "asymmetry": 0.74, "isotope": "17O", "quadrupole_coupling_size_MHz": 13.4, "highest_NQR_line_MHz": 3.69}, "N1": {"Vzz_1e21_V_per_m2": 1.63, "asymmetry": 0.47, "Vzz_axis": "at 53° to its shortest bond (to N)", "isotope": "14N", "quadrupole_coupling_size_MHz": 0.804, "highest_NQR_line_MHz": 0.698}, "N2": {"Vzz_1e21_V_per_m2": 10.7, "asymmetry": 0.25, "Vzz_axis": "at 16° to its shortest bond (to N)", "isotope": "14N", "quadrupole_coupling_size_MHz": 5.29, "highest_NQR_line_MHz": 4.3}, "N3": {"Vzz_1e21_V_per_m2": -8.93, "asymmetry": 0.75, "Vzz_axis": "at 34° to its shortest bond (to C)", "isotope": "14N", "quadrupole_coupling_size_MHz": 4.41, "highest_NQR_line_MHz": 4.13}, "N4": {"Vzz_1e21_V_per_m2": -6.19, "asymmetry": 0.57, "Vzz_axis": "at 53° to its shortest bond (to C)", "isotope": "14N", "quadrupole_coupling_size_MHz": 3.06, "highest_NQR_line_MHz": 2.73}, "N5": {"Vzz_1e21_V_per_m2": -6.26, "asymmetry": 0.85, "Vzz_axis": "at 89° to the line to its nearest atom, an H", "isotope": "14N", "quadrupole_coupling_size_MHz": 3.09, "highest_NQR_line_MHz": 2.98}, "N6": {"Vzz_1e21_V_per_m2": 4.9, "asymmetry": 0.11, "Vzz_axis": "at 86° to its shortest bond (to N)", "isotope": "14N", "quadrupole_coupling_size_MHz": 2.42, "highest_NQR_line_MHz": 1.89}, "N7": {"Vzz_1e21_V_per_m2": 2.13, "asymmetry": 0.19, "Vzz_axis": "at 60° to its shortest bond (to O)", "isotope": "14N", "quadrupole_coupling_size_MHz": 1.05, "highest_NQR_line_MHz": 0.837}}}, "structure": {"cell": {"a": 5.087, "b": 7.568, "c": 9.216, "alpha": 99.1, "beta": 96.38, "gamma": 105.51}, "sites": [["C", "2i", 0.0511, 0.2578, 0.1832], ["C", "2i", 0.1244, 0.8, 0.0422], ["C", "2i", 0.3284, 0.8491, 0.1806], ["H", "2i", 0.2448, 0.9057, 0.2756], ["H", "2i", 0.4559, 0.2631, 0.1289], ["H", "2i", 0.4798, 0.0526, 0.8325], ["O", "2i", 0.2493, 0.1342, 0.6337], ["O", "2i", 0.311, 0.4339, 0.6873], ["O", "2i", 0.3856, 0.6771, 0.204], ["N", "2i", 0.0894, 0.7225, 0.5972], ["N", "2i", 0.1103, 0.2875, 0.3361], ["N", "2i", 0.1377, 0.2099, 0.9546], ["N", "2i", 0.1898, 0.7706, 0.9027], ["N", "2i", 0.2481, 0.2472, 0.1001], ["N", "2i", 0.2478, 0.7276, 0.5207], ["N", "2i", 0.3699, 0.2919, 0.697]], "relaxed_in": "r²SCAN+rVV10", "starting_structure": "a measured one from the Crystallography Open Database"}, "ground_state": {"method": "r²SCAN+rVV10", "program": "dft", "energy_above_hull_meV_per_atom": 579, "magnetic_order": "none"}, "notes_on_the_results": {"notes": ["By Löwdin's projections, N2's p orbital along the axis of Vzz holds 0.98 electrons, and the two across it 1.44 each on average; N3's p orbital along the axis of Vzz holds 1.55 electrons, and the two across it 1.12 each on average; N5's p orbital along the axis of Vzz holds 1.50 electrons, and the two across it 1.19 each on average. These counts move charge from anions to cations, so they compare only between sites with like neighbours, and to about 0.03 electron. In our tests such counts followed large changes of a gradient, but not always those of about 10%.", "Where the asymmetry is near 1, Vzz's sign and axis say little."]}, "run_times": {"this_property": ["r²SCAN+rVV10 single point with electric field gradients (32 atoms, 128 k-points): 25 s on 16 vCPUs (Intel Xeon).", "r²SCAN+rVV10 single point (32 atoms, 128 k-points): 17 s on 16 vCPUs (AMD EPYC).", "Together these used 11 vCPU-minutes."]}}